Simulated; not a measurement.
{"formula": "LaFeCuSi2", "space_group": "I-4m2", "property": "Bader charges", "method": {"name": "r²SCAN, with Bader's analysis of the density", "program": "our DFT code", "known_error": "In our tests on over 100 crystals, our DFT code's and VASP's mean charges of an element differed by 0.01 e in the median, and by about 0.3 e at most, in perchlorates, where our DFT code's match a calculation with all the electrons."}, "notes": ["A Bader charge is not an oxidation state: in a salt it's usually smaller, and in an alloy it also counts how the atoms share the space.", "Our own script averages the atoms' charges, and gives any maximum of the density on a bond between two like atoms of a non-metal or metalloid to those atoms.", "Electrons between the atoms, as in an electride, count as an atom's unless the density has a maximum there.", "The remaining notes are on the crystal's structure and ground state.", "r²SCAN puts the magnetic metals Cr, Fe and Co too low in energy beside many of their compounds, so one that has been made can seem unstable, most of all where that element is among its competing phases.", "r²SCAN can give a metal moments that are too large, or that the real one lacks, and can choose the wrong order."], "structure": {"cell": {"a": 4.152, "c": 9.943}, "sites": [["La", "2a", 0, 0, 0], ["Fe", "2c", 0, 0.5, 0.25], ["Cu", "2d", 0, 0.5, 0.75], ["Si", "4e", 0, 0, 0.3712]], "relaxed_in": "r²SCAN", "starting_structure": "a calculated one from the Open Quantum Materials Database"}, "values": {"mean_charges_e": {"La": 1.49, "Fe": -0.02, "Cu": -0.32, "Si": -0.58}, "mean_basin_volumes_Å3": {"La": 20.6, "Fe": 14.0, "Cu": 14.3, "Si": 18.4}}, "ground_state": {"method": "r²SCAN", "program": "our DFT code", "energy_above_hull_meV_per_atom": 51, "magnetic_order": "antiferromagnetic"}, "run_times": {"this_property": ["Our DFT code, r²SCAN single point with Bader charges (10 atoms, 576 k-points, spin-polarised): 57 s on 16 vCPUs (AMD EPYC)."]}}